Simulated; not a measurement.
{"series": "Core levels after adsorption of H2O on Ru(0001)", "what_changes": "how the surface is ended", "about": "These values are gathered from the members' own records, and the series may have further members that aren't given here. A pair of members is compared in the methods that have both. The methods disagree on it if two put it in opposite orders, each by more than any stated margin, and it's otherwise too close to tell if one is within that margin. Signs are counted likewise. A percentage is null where the mean size is within the margin. Agreement between methods doesn't show that they're right.", "quantities": [{"quantity": "O 1s binding energy from the Fermi level, in eV", "methods_and_checks": ["Plane-wave PAW DFT in VASP 6.6.1, as the difference of total energies with and without a core hole, corrected on a surface for the hole's periodic images. Each functional takes the same structure, which r²SCAN+rVV10 in our DFT code relaxed, mostly from a learned potential's proposal. Each element's binding energies are tied to one measured line, so the functionals' agreement on their size shows little, and it's their changes between members that test them. The runs have a frozen core, and on our test molecules r²SCAN's 2p shifts of Al, Si, P and S were on average 6 to 7% larger than all-electron PySCF's, by up to 0.6 eV, and some metals' were off by as large a share or more. A small shift whose initial- and final-state parts nearly cancel can be off by a larger one. A member with unlike atoms of an element gives the sort that its note names. Unless the quantity names an element, that atom can be of another element from one member to the next, as the one that binds comes first. Outside metals each face has its own zero, its vacuum level, so a change of binding energy between faces includes that of their potentials, and spectra wouldn't show it as it stands. Members can differ in their site and coverage, and their own records have the known errors."], "members": [{"member": "bare Ru(0001)", "note": "1s of O in H2O, bonded to 2 H, and to Ru of the surface", "r²SCAN": 533.22, "RPBE": 533.14, "PBEsol": 533.11}, {"member": "Ru(0001), with a quarter layer of O in hcp hollows (2×2)", "note": "1s of O in H2O, bonded to 2 H, and to Ru of the surface", "r²SCAN": 533.67, "RPBE": 533.6, "PBEsol": 533.54}], "agreement": {"margin": 0.1, "all methods": {"on_each_member's_sign": {"agree": 2, "disagree": 0}, "on_each_pair's_order": {"agree": 1, "disagree": 0}}, "RPBE against r²SCAN": {"on_each_member's_sign": {"agree": 2, "disagree": 0}, "on_each_pair's_order": {"agree": 1, "disagree": 0}, "mean_difference": -0.075, "mean_absolute_difference_as_percent_of_the_mean_size": 0.0, "mean_absolute_difference_in_changes_between_members_as_percent_of_their_mean_size": 2.2}, "PBEsol against r²SCAN": {"on_each_member's_sign": {"agree": 2, "disagree": 0}, "on_each_pair's_order": {"agree": 1, "disagree": 0}, "mean_difference": -0.12, "mean_absolute_difference_as_percent_of_the_mean_size": 0.0, "mean_absolute_difference_in_changes_between_members_as_percent_of_their_mean_size": 4.4}}}, {"quantity": "shift from free H2O's O bonded to 2 H, in eV", "methods_and_checks": ["Plane-wave PAW DFT in VASP 6.6.1, as the difference of total energies with and without a core hole, corrected on a surface for the hole's periodic images. Each functional takes the same structure, which r²SCAN+rVV10 in our DFT code relaxed, mostly from a learned potential's proposal. Each element's binding energies are tied to one measured line, so the functionals' agreement on their size shows little, and it's their changes between members that test them. The runs have a frozen core, and on our test molecules r²SCAN's 2p shifts of Al, Si, P and S were on average 6 to 7% larger than all-electron PySCF's, by up to 0.6 eV, and some metals' were off by as large a share or more. A small shift whose initial- and final-state parts nearly cancel can be off by a larger one. A member with unlike atoms of an element gives the sort that its note names. Unless the quantity names an element, that atom can be of another element from one member to the next, as the one that binds comes first. Outside metals each face has its own zero, its vacuum level, so a change of binding energy between faces includes that of their potentials, and spectra wouldn't show it as it stands. Members can differ in their site and coverage, and their own records have the known errors."], "members": [{"member": "bare Ru(0001)", "note": "1s of O in H2O, bonded to 2 H, and to Ru of the surface; counted from free H2O's O bonded to 2 H", "r²SCAN": -1.63, "RPBE": -1.89, "PBEsol": -1.62}, {"member": "Ru(0001), with a quarter layer of O in hcp hollows (2×2)", "note": "1s of O in H2O, bonded to 2 H, and to Ru of the surface; counted from free H2O's O bonded to 2 H", "r²SCAN": -1.02, "RPBE": -1.28, "PBEsol": -1.06}], "agreement": {"margin": 0.1, "all methods": {"on_each_member's_sign": {"agree": 2, "disagree": 0}, "on_each_pair's_order": {"agree": 1, "disagree": 0}}, "RPBE against r²SCAN": {"on_each_member's_sign": {"agree": 2, "disagree": 0}, "on_each_pair's_order": {"agree": 1, "disagree": 0}, "mean_difference": -0.26, "mean_absolute_difference_as_percent_of_the_mean_size": 19.6, "mean_absolute_difference_in_changes_between_members_as_percent_of_their_mean_size": 0.0}, "PBEsol against r²SCAN": {"on_each_member's_sign": {"agree": 2, "disagree": 0}, "on_each_pair's_order": {"agree": 1, "disagree": 0}, "mean_difference": -0.015, "mean_absolute_difference_as_percent_of_the_mean_size": 1.9, "mean_absolute_difference_in_changes_between_members_as_percent_of_their_mean_size": 8.2}}}, {"quantity": "shift from the substrate's own line, of a surface atom that the species has changed, in eV", "methods_and_checks": ["Plane-wave PAW DFT in VASP 6.6.1, as the difference of total energies with and without a core hole, corrected on a surface for the hole's periodic images. Each functional takes the same structure, which r²SCAN+rVV10 in our DFT code relaxed, mostly from a learned potential's proposal. Each element's binding energies are tied to one measured line, so the functionals' agreement on their size shows little, and it's their changes between members that test them. The runs have a frozen core, and on our test molecules r²SCAN's 2p shifts of Al, Si, P and S were on average 6 to 7% larger than all-electron PySCF's, by up to 0.6 eV, and some metals' were off by as large a share or more. A small shift whose initial- and final-state parts nearly cancel can be off by a larger one. A member with unlike atoms of an element gives the sort that its note names. Unless the quantity names an element, that atom can be of another element from one member to the next, as the one that binds comes first. Outside metals each face has its own zero, its vacuum level, so a change of binding energy between faces includes that of their potentials, and spectra wouldn't show it as it stands. Members can differ in their site and coverage, and their own records have the known errors."], "members": [{"member": "bare Ru(0001)", "note": "3d5/2 of surface Ru bonded to 9 Ru, and to O of the species", "r²SCAN": -0.17, "RPBE": -0.18, "PBEsol": -0.14}, {"member": "Ru(0001), with a quarter layer of O in hcp hollows (2×2)", "note": "3d5/2 of surface Ru bonded to 9 Ru, and to O of the species", "r²SCAN": -0.3, "RPBE": -0.28, "PBEsol": -0.25}], "agreement": {"margin": 0.1, "all methods": {"on_each_member's_sign": {"agree": 2, "disagree": 0}, "on_each_pair's_order": {"agree": 0, "disagree": 0, "too_close_to_tell": 1}}, "RPBE against r²SCAN": {"on_each_member's_sign": {"agree": 2, "disagree": 0}, "on_each_pair's_order": {"agree": 0, "disagree": 0, "too_close_to_tell": 1}, "mean_difference": 0.005, "mean_absolute_difference_as_percent_of_the_mean_size": 6.4, "mean_absolute_difference_in_changes_between_members_as_percent_of_their_mean_size": 23.1}, "PBEsol against r²SCAN": {"on_each_member's_sign": {"agree": 2, "disagree": 0}, "on_each_pair's_order": {"agree": 1, "disagree": 0}, "mean_difference": 0.04, "mean_absolute_difference_as_percent_of_the_mean_size": 17.0, "mean_absolute_difference_in_changes_between_members_as_percent_of_their_mean_size": 15.4}}}]}